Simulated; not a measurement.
{"formula": "K2SnAs2Se6", "space_group": "P-3", "property": "band gap under pressure", "method": {"name": "r²SCAN+rVV10, from cells of slightly less and more volume with the shape and atoms relaxed, at 0 K", "program": "dft", "known_error": "In our tests of r²SCAN on nine mostly stiff crystals without moments, the gap's dE/d ln V was on average 1.0 eV from the measured one and its dE/dP 7 meV per GPa, though a soft crystal's error per GPa can be many times that."}, "notes": ["The slopes leave out spin–orbit coupling, which can change them."], "caution": "The crystal's structure or ground state is in some doubt; see the notes after the results.", "structure": {"cell": {"a": 7.045, "c": 7.342}, "sites": [["K", "2d", "1/3", "2/3", 0.3955], ["Sn", "1a", 0, 0, 0], ["As", "2d", "1/3", "2/3", 0.9325], ["Se", "6g", 0.1051, 0.3355, 0.7667]], "relaxed_in": "r²SCAN+rVV10", "starting_structure": "a calculated one, made by putting other elements into a structure from the Materials Project or the Crystallography Open Database and relaxing it with the learned potential PET-OMat"}, "values": {"gap_slope_with_pressure_meV_per_GPa": 78.7, "gap_slope_with_log_volume_eV": -2.11, "least_direct_gap_slope_with_log_volume_eV": -2.44, "hydrostatic_bulk_modulus_GPa": 26.9}, "ground_state": {"method": "r²SCAN+rVV10", "program": "dft", "energy_above_hull_meV_per_atom": 0, "band_gap_eV": 0.96, "band_gap_with_spin_orbit_eV": 0.96, "magnetic_order": "none"}, "notes_on_the_results": {"notes": ["With 2% less and more volume (steps of 0.02 in ln V), and the shape and atoms relaxed, the pressure changes by +0.57 and −0.50 GPa, which is a bulk modulus of 26.9 GPa. Each 1% of volume changes a by 0.20% and c by 0.61%.", "The r²SCAN+rVV10 gap changes by +43 meV when squeezed and by −41 meV when stretched, so dE/d ln V is −2.11 eV and dE/dP is 78.7 meV per GPa.", "The least direct gap changes by +49 meV when squeezed and by −48 meV when stretched, so its dE/d ln V is −2.44 eV and its dE/dP is 90.7 meV per GPa.", "The remaining notes are on the crystal's structure and ground state.", "At its size, the gap in r²SCAN+rVV10 is typically 20 to 40% too narrow, by our tests, and can be under half the real one."]}, "run_times": {"this_property": ["r²SCAN+rVV10 relaxation in a fixed cell, 5 runs (11 atoms, 135 k-points): from 7 s (4 steps) to 15 s (5 steps) on 16 vCPUs, summing to 54 s.", "r²SCAN+rVV10 single point with band energies, 3 runs (11 atoms, bands at 17 k-points): from 7 s (36 k-points) to 9 s (81 k-points) on 4 vCPUs (AMD EPYC), summing to 24 s.", "Together these used 16 vCPU-minutes."]}}